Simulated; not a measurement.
{"formula": "TaFeNiRh", "space_group": "Pmmm", "property": "relaxed structure and formation energy", "method": {"name": "r²SCAN", "program": "dft", "known_error": "On magnetic metals in our tests, it missed measured formation enthalpies by 0.08 eV per atom and volumes by 2% on average. Its competing phases and elements may have used any of our builds. Put on one zero, their energies agreed within 0.13 meV per atom in nine of ten, but about one magnetic run in fifty ended in another state."}, "notes": ["A learned potential took the relaxation's first steps, and DFT finished it. No distortion of lower symmetry was looked for, except any that an order of spins or orbitals brings, so the crystal may be unstable against one.", "The values with spin–orbit coupling rest on a further run, with no atom moved and the spins started along c. All the others leave it out.", "The hull is built from a list of measured and predicted phases of these elements, in the same method. Most of those were relaxed by a learned potential and then loosely by DFT, which in a few left the potential's cell as it was.", "In our tests the cohesive energies of 22 transition metals missed by 0.4 eV per atom on average, and a compound carries its elements' errors in proportion.", "The states at the Fermi level are averaged over about 0.1 eV.", "Our list of phases has no other structure of this formula, so none was compared.", "r²SCAN puts the magnetic metals Cr, Fe and Co too low in energy beside many of their compounds, so one that has been made can seem unstable, most of all where that element is among its competing phases. In our tests, the formation energies of CoSb, Co₂P, Zr₂Co, HfCo₂, FeGe, FeSi and Cr₃Si lay about 0.1 to 0.2 eV per atom above measured ones, but those of Pt's alloys with Cr or Fe (CrPt₃, FePt, FePt₃ and Fe₃Pt) lay about as far below.", "r²SCAN can give a metal moments that are too large, or that the real one lacks, and can choose the wrong order."], "structure": {"cell": {"a": 3.746, "b": 3.745, "c": 3.761}, "sites": [["Ta", "1a", 0, 0, 0], ["Fe", "1f", 0.5, 0.5, 0], ["Ni", "1g", 0, 0.5, 0.5], ["Rh", "1d", 0.5, 0, 0.5]], "relaxed_in": "r²SCAN", "before_relaxation": {"source": "a calculated one from the Alexandria database", "space_group": "Pmmm", "cell": {"a": 3.75, "b": 3.758, "c": 3.808}, "sites": [["Ta", "1a", 0, 0, 0], ["Fe", "1f", 0.5, 0.5, 0], ["Ni", "1g", 0, 0.5, 0.5], ["Rh", "1d", 0.5, 0, 0.5]]}}, "values": {"formation_energy_eV_per_atom": -0.32, "energy_above_hull_meV_per_atom": 42, "cohesive_energy_eV_per_atom": 6.0, "band_gap_eV": 0.0, "states_at_fermi_level_per_eV_per_atom": 0.34, "unenhanced_sommerfeld_coefficient_mJ_per_K2_per_mol_of_atoms": 0.79, "density_g_per_cm3": 12.54, "volume_Å3_per_atom": 13.19, "magnetic_order": "ferromagnetic", "kind_of_order_is_decided_in_this_method": true, "net_moment_μB_per_formula_unit": 1.88, "formation_energy_with_spin_orbit_eV_per_atom": -0.324, "band_gap_with_spin_orbit_eV": 0.0, "states_at_fermi_level_with_spin_orbit_per_eV_per_atom": 0.34, "dimensions_of_bonding": 3, "is_polar": false, "nearest_neighbours_Å": {"Ni–Rh": 2.65, "Ta–Fe": 2.65}, "neighbours": {"Ta": "4 Fe at 2.65 Å, 4 Ni at 2.65 Å and 4 Rh at 2.65 Å [cuboctahedron]", "Fe": "4 Ta at 2.65 Å, 4 Rh at 2.65 Å and 4 Ni at 2.65 Å [cuboctahedron]", "Ni": "4 Rh at 2.65 Å, 4 Ta at 2.65 Å and 4 Fe at 2.65 Å [cuboctahedron]", "Rh": "4 Ni at 2.65 Å, 4 Fe at 2.65 Å and 4 Ta at 2.65 Å [cuboctahedron]"}, "shortest_distances_of_other_pairs_Å": {"Ta–Ta": 3.74, "Fe–Fe": 3.74, "Ni–Ni": 3.74, "Rh–Rh": 3.74}, "lowest_mixture_of_other_formulas": [{"formula": "TaRh2", "space_group": "I4_1/amd", "share_of_atoms": 0.375, "formation_energy_eV_per_atom": -0.633, "structure_is_from": "our own calculations"}, {"formula": "TaNi3", "space_group": "I4/mmm", "share_of_atoms": 0.319, "formation_energy_eV_per_atom": -0.341, "structure_is_from": "the Materials Project"}, {"formula": "Fe15Ni", "space_group": "Pm-3m", "share_of_atoms": 0.17, "formation_energy_eV_per_atom": -0.029, "structure_is_by_analogy": true}, {"formula": "TaFe2", "space_group": "P6_3/mmc", "share_of_atoms": 0.136, "formation_energy_eV_per_atom": -0.083, "structure_is_from": "the Materials Project"}], "energy_above_that_mixture_meV_per_atom": 42}, "notes_on_the_results": {"notes": ["The formation energy is relative to bcc Ta, ferromagnetic bcc Fe, ferromagnetic fcc Ni and fcc Rh."]}, "run_times": {"relaxation_and_ground_state": ["The learned potential PET-OMat, first guess at the structure, which DFT may not use (4 atoms): 8 s on 4 vCPUs (AMD EPYC).", "r²SCAN single point, 6 runs (4 atoms, spin-polarised): from 15 s (200 k-points) to 28 s (640 k-points, light settings) on 4 vCPUs (AMD EPYC), summing to 2.4 min.", "r²SCAN relaxation, 5 runs (spin-polarised): from 9 s (4 atoms, 686 k-points, 4 steps) to 28 s (4 atoms, 4,056 k-points, 6 steps) on 16 vCPUs (AMD EPYC), summing to 90 s.", "r²SCAN single point, 18 runs (light settings): from 6 s (4 atoms, 588 k-points) to 20 s (8 atoms, 294 k-points, spin-polarised) on 4 vCPUs (AMD EPYC), summing to 3.9 min.", "r²SCAN single point, 2 runs (spin-polarised): 14 s (16 atoms, 160 k-points, light settings) and 16 s (8 atoms, 800 k-points) on 16 vCPUs (AMD EPYC).", "r²SCAN single point with band energies (4 atoms, 4,056 k-points, bands at 629 k-points, spin-polarised): 19 s on 16 vCPUs (AMD EPYC).", "r²SCAN single point with density of states (4 atoms, 2,662 k-points, spin-polarised): 17 s on 16 vCPUs (AMD EPYC).", "r²SCAN+SOC single point with density of states (4 atoms, 2,662 k-points): 34 s on 16 vCPUs (AMD EPYC).", "Together these used 77 vCPU-minutes."]}}